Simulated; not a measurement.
{"material": "amorphous La₆₆Si₂₂Hf₁₂ oxide", "family": "amorphous high-κ oxides", "design": {"base": "La", "second": "Si", "second_percent": 22, "third": "Hf", "third_percent": 12, "fourth": null, "fourth_percent": 0, "nitrogen": 0}, "nominal_atomic_percent": {"Hf": 4.49, "La": 24.72, "O": 62.55, "Si": 8.24}, "method": "One cell of this glass, which learned potentials quenched from the melt and DFT then relaxed. One cell's values scatter about the glass's. Springs kept the hot anions from pairing. So fast a quench leaves more disorder than a real glass has, and the composition may really crystallise or unmix. VASP then calculated the cells in r²SCAN+rVV10 at one k-point, without spin. A cell counts as relaxed if no force is over 0.15 eV/Å. A learned potential proposes how the ions follow a strain or a field, and directions in which it slides are pinned. That can leave one cell's modulus a fifth too high. The moduli are Voigt's averages, an upper bound. Neighbours are counted within 1.32 times the cation's usual distance to its three nearest anions, and their means are over the cations. The mean bond length averages each kind of bond's median. The formation energy is from the elements' crystals and molecules, whose runs had their own cutoff and k-meshes, with no correction. The electrons' responses are plain r²SCAN's. The spectrum is of independent electrons on a finer mesh, with the empty bands raised by HSE06's shift. Tauc's line is fitted where α is 30,000 to 200,000 per cm, and no gap is given where it ends well below the cells' lowest transitions. The index is at 633 nm, from ε∞ in a finite field, with that spectrum's dispersion.", "check_against_measurements": {"summary": "Against measurements on dense films and bulk glasses of oxides and oxynitrides, this method's mean error, and its root-mean-square error in a change, were: density 1% low and 5% (45 cases); Young's modulus 18% low and 21% (29 cases); index 1% high and 3% (34 cases); dielectric constant κ 3% low and 37% (76 cases); Tauc gap 13% low and 23% (31 cases, and 1 with no value). Over amorphous materials of all sorts, they were 1% high and 2% for 50 bond lengths, and 1% high and 13% for 53 coordination numbers. No formation energy or thermal conductivity was compared.", "properties": {"density": {"bar": "met", "least_change_taken_as_resolved": "12%"}, "Young's modulus": {"bar": "missed, with an error in a change of 21% (23% among films), against a bar of 11% and 64% for predicting no change", "least_change_taken_as_resolved": "26%"}, "refractive index": {"bar": "missed, with an error in a change of 4.1% among films, against a bar of 3.5% and 19% for predicting no change", "least_change_taken_as_resolved": "7%"}, "dielectric constant κ": {"bar": "missed, with an error in a change of 37% (45% among films), against a bar of 15% and 90% for predicting no change", "least_change_taken_as_resolved": "57%"}, "Tauc gap": {"bar": "missed, with an error in a change of 23%, against a bar of 9% and 39% for predicting no change", "least_change_taken_as_resolved": "26%"}, "mean bond length": {"bar": "missed, with an error in a change of 2.7% among films, against a bar of 2% and 22% for predicting no change", "least_change_taken_as_resolved": "4%"}, "mean coordination number": {"bar": "missed, with an error in a change of 13% (15% among films), against a bar of 10% and 69% for predicting no change", "least_change_taken_as_resolved": "17%"}}}, "known_limit": "In the comparison with measurements, five of nine films with much La or Zr had a calculated κ of 1.6 to 1.8 times the measured one, though two of LaLuO₃ had a third too little. So a rise in κ that comes from adding either may not be real.", "atoms_in_the_cell": {"Hf": 4, "La": 24, "O": 60, "Si": 8}, "density_g_per_cm3": 6.049, "youngs_modulus_gpa": 79.433, "mean_coordination": 6.333, "mean_bond_length_angstrom": 2.328, "formation_energy_ev_per_atom": -3.625, "bulk_modulus_gpa": 83.922, "shear_modulus_gpa": 29.59, "failures": [], "structure_from_the_learned_potential": {"cubic_cell_side_angstrom": 11.298, "positions_angstrom": {"Hf": [[3.153, 5.514, 3.319], [7.341, 4.656, 0.786], [4.844, 8.071, 7.19], [6.088, 9.297, 9.556]], "La": [[5.137, 3.55, 6.195], [9.072, 9.138, 6.896], [0.437, 3.915, 6.009], [4.116, 6.112, 10.828], [7.93, 10.566, 1.194], [7.242, 5.722, 8.545], [6.728, 10.57, 4.714], [9.568, 7.572, 3.559], [0.37, 4.287, 2.029], [1.632, 7.92, 1.315], [4.942, 2.057, 2.089], [11.167, 11.195, 4.488], [0.309, 11.293, 0.921], [9.827, 3.153, 10.567], [3.439, 9.95, 3.552], [3.665, 0.366, 6.818], [8.242, 1.86, 6.796], [9.738, 7.301, 11.258], [5.915, 2.296, 9.784], [1.484, 7.865, 5.537], [1.943, 9.197, 9.174], [8.492, 2.416, 2.882], [6.197, 6.88, 4.383], [2.323, 2.209, 9.986]], "O": [[9.858, 0.466, 2.535], [1.506, 0.254, 8.156], [9.628, 0.483, 10.967], [2.736, 2.851, 5.719], [10.941, 6.316, 6.097], [4.7, 5.123, 4.481], [0.07, 5.114, 10.903], [10.018, 3.926, 4.295], [9.32, 6.961, 8.243], [3.072, 3.364, 3.028], [6.864, 0.66, 2.801], [7.554, 3.355, 5.042], [4.194, 2.438, 0.011], [2.632, 11.19, 10.758], [0.172, 8.221, 7.775], [10.173, 11.16, 8.392], [1.476, 5.275, 4.296], [9.365, 4.079, 1.484], [0.985, 2.081, 3.897], [2.08, 10.241, 5.433], [2.95, 7.549, 3.503], [5.393, 7.392, 9.189], [2.484, 4.576, 9.707], [10.716, 8.976, 5.027], [6.798, 9.042, 7.689], [0.502, 2.396, 0.49], [3.596, 1.05, 4.09], [3.782, 8.924, 11.182], [0.409, 5.558, 8.378], [5.975, 4.764, 10.543], [9.311, 4.147, 6.768], [8.75, 11.205, 5.633], [6.525, 3.787, 2.381], [6.657, 3.584, 7.894], [2.918, 7.684, 7.324], [4.037, 2.109, 8.256], [6.452, 8.81, 2.572], [11.01, 1.439, 6.427], [0.006, 2.302, 8.828], [2.51, 5.624, 1.414], [4.942, 8.963, 5.359], [4.165, 11.032, 1.613], [8.58, 5.341, 10.488], [8.278, 5.899, 4.835], [0.366, 9.173, 11.032], [9.345, 8.95, 1.617], [1.809, 6.992, 10.21], [11.045, 6.703, 1.891], [8.156, 9.995, 9.768], [5.453, 10.96, 10.66], [5.774, 6.337, 6.659], [6.841, 8.369, 0.005], [7.587, 2.67, 0.201], [5.284, 6.628, 1.57], [7.817, 6.616, 1.699], [4.376, 9.826, 8.353], [5.939, 1.115, 6.142], [1.297, 9.978, 2.601], [7.897, 8.567, 4.99], [8.075, 1.265, 9.045]], "Si": [[2.556, 2.311, 4.178], [9.002, 0.052, 9.56], [3.997, 10.546, 0.089], [8.775, 4.444, 5.253], [1.199, 5.533, 9.834], [10.809, 6.732, 7.654], [6.538, 7.65, 1.433], [0.078, 0.964, 7.926]]}}, "structure_relaxed_by_dft": {"cubic_cell_side_angstrom": 11.283, "positions_angstrom": {"Hf": [[3.159, 5.52, 3.323], [7.357, 4.652, 0.788], [4.826, 8.052, 7.193], [6.099, 9.274, 9.537]], "La": [[5.134, 3.55, 6.178], [9.062, 9.129, 6.873], [0.433, 3.917, 6.02], [4.123, 6.079, 10.82], [7.887, 10.57, 1.184], [7.233, 5.724, 8.527], [6.719, 10.571, 4.71], [9.574, 7.539, 3.541], [0.402, 4.26, 2.02], [1.643, 7.902, 1.306], [4.927, 2.076, 2.093], [11.157, 11.176, 4.479], [0.291, 11.264, 0.923], [9.825, 3.139, 10.558], [3.439, 9.944, 3.545], [3.671, 0.35, 6.82], [8.236, 1.864, 6.811], [9.711, 7.342, 11.215], [5.907, 2.308, 9.776], [1.467, 7.855, 5.532], [1.929, 9.187, 9.166], [8.485, 2.412, 2.891], [6.196, 6.883, 4.381], [2.317, 2.203, 9.973]], "O": [[9.828, 0.465, 2.524], [1.498, 0.25, 8.144], [9.619, 0.491, 10.934], [2.724, 2.851, 5.735], [10.892, 6.317, 6.082], [4.713, 5.11, 4.467], [0.091, 5.079, 10.88], [10.017, 3.918, 4.304], [9.303, 6.963, 8.269], [3.061, 3.372, 3.035], [6.836, 0.669, 2.782], [7.544, 3.344, 5.041], [4.174, 2.468, 0.018], [2.633, 11.178, 10.729], [0.159, 8.223, 7.761], [10.145, 11.157, 8.348], [1.488, 5.289, 4.323], [9.367, 4.07, 1.488], [0.987, 2.067, 3.881], [2.066, 10.239, 5.423], [2.957, 7.55, 3.507], [5.38, 7.376, 9.177], [2.503, 4.564, 9.661], [10.699, 8.963, 5.007], [6.792, 9.009, 7.661], [0.516, 2.374, 0.486], [3.619, 1.061, 4.098], [3.757, 8.907, 11.196], [0.415, 5.549, 8.349], [5.982, 4.759, 10.534], [9.285, 4.158, 6.784], [8.737, 11.212, 5.611], [6.524, 3.785, 2.379], [6.655, 3.575, 7.893], [2.897, 7.671, 7.321], [4.028, 2.084, 8.266], [6.416, 8.826, 2.559], [11.002, 1.45, 6.395], [11.281, 2.322, 8.793], [2.515, 5.603, 1.418], [4.93, 8.972, 5.37], [4.153, 11.042, 1.612], [8.579, 5.336, 10.477], [8.265, 5.891, 4.822], [0.356, 9.149, 11.012], [9.303, 8.945, 1.607], [1.818, 6.978, 10.192], [11.034, 6.706, 1.867], [8.183, 9.927, 9.75], [5.467, 10.93, 10.657], [5.751, 6.317, 6.657], [6.842, 8.325, 11.275], [7.584, 2.656, 0.204], [5.263, 6.622, 1.584], [7.801, 6.605, 1.723], [4.371, 9.804, 8.355], [5.935, 1.113, 6.141], [1.3, 9.96, 2.591], [7.889, 8.559, 4.963], [8.011, 1.21, 9.033]], "Si": [[2.554, 2.31, 4.188], [8.987, 0.027, 9.538], [3.995, 10.533, 0.09], [8.766, 4.44, 5.257], [1.21, 5.517, 9.807], [10.783, 6.726, 7.646], [6.523, 7.645, 1.438], [0.077, 0.974, 7.897]]}}, "run_times": ["melt and quench on the learned potential PET-MAD-S 1.6 (with VASP's single points, to correct its pressure), 6 runs (96 to 99 atoms): 7,627 to 10,432 s each on 4 vCPUs (AMD EPYC).", "r²SCAN+rVV10 relaxation in VASP, 6 runs (96 to 99 atoms): 382 to 938 s each on 16 vCPUs (AMD EPYC, Intel Xeon).", "r²SCAN response to a field in VASP, 4 runs (96 to 99 atoms): 1,567 to 4,006 s each on 16 vCPUs (AMD EPYC, Intel Xeon).", "r²SCAN+rVV10 force constants in VASP, 4 runs (96 to 99 atoms): 718 to 2,783 s each on 16 vCPUs (AMD EPYC, Intel Xeon).", "r²SCAN+rVV10 elastic constants in VASP, 6 runs (96 to 99 atoms): 2,077 to 3,615 s each on 16 vCPUs (AMD EPYC, Intel Xeon).", "HSE06 levels in VASP, 4 runs (96 to 99 atoms): 435 to 586 s each on 16 vCPUs (AMD EPYC, Intel Xeon).", "r²SCAN optical spectrum in VASP, 4 runs (96 to 99 atoms): 935 to 1,255 s each on 16 vCPUs (AMD EPYC, Intel Xeon).", "r²SCAN response to a field in VASP (again, by damped steps, as the Born charges had missed their sum rule) (96 atoms): 4,084 s on 16 vCPUs (AMD EPYC)."]}